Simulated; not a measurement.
{"material": "amorphous SiO₂/largely crystalline HfO₂ with an oxide layer of 50% La and 50% Lu, at 3.6×10¹⁴ cations/cm²", "family": "thinner and thicker dipole layers between amorphous silica and largely crystalline hafnia", "design": {"dopant": "Lu", "codopant": "La", "share": 50, "cations": 4}, "added_cations_1e14_per_cm2": {"La": 1.81, "Lu": 1.81}, "method": "Learned potentials made this structure. NEP89 quenched the two films, and PET-MAD relaxed them, and then, with every mass set to 25 u, melted the middle of the stack at 5000 K, held it at 3200 K for 4.5 ps, cooled it to 1400 K in 9 ps and then to 100 K, and relaxed it. r²SCAN at 500 eV (PAW, Γ point, dipole correction) then relaxed it for up to 12 steps, towards 0.12 eV/Å. Atoms tagged 0 stayed where the potentials put them, and those tagged 2 moved as one body. The undoped stacks' and crystalline oxides' values were calculated beforehand in the DFT code, with the same PAW files. A threshold shift is the vacuum step of a blank, which is the same stack with a layer of HfO₂, less this stack's. The blank's layer has as many cations as this one. What HSE06 adds to the blank is taken from a blank with eight. No cell was tested for whether bonds still join the silica to the hafnia.", "check_against_measurements": "At this dose the method failed its check. With La, Al and Y, mean shifts from the blank were 0.165 V off, where predicting no shift gives 0.166, though the three came out in the measured order. From the stack with no layer, which wasn't the check's zero, they were 0.05 V off. The measured values were interpolated or scaled from other doses, and the other elements and quantities are unchecked at this one. Measured with La alone, in other stacks: −55 mV for each 10¹⁴/cm² (Suarez-Segovia et al., IEEE Electron Device Letters), and −0.35 V from a cap of unknown dose (Sato et al., VLSI Symposium 2008). No measured shift was compared for Lu.", "limits": "There is no silicon channel, gate metal or fixed charge, and the layer was put at the interface by hand. The potentials have no explicit long-range electrostatics. PET-MAD's energies favour large dipoles more than r²SCAN's do, so it probably exaggerates differences between layers. The slab's free faces can set its gap. The melt's height is fixed by an assumed volume for each oxide, which the added thickness mostly repeats.", "note": "This is one small glass. Its step scatters from glass to glass by 0.6 to 1.2 V, depending on the layer, so only the mean of many is a prediction. A state's shares are as the DFT code divides it among the atoms, and another division would give other shares.", "zero_of_the_shifts": "The blank only adds HfO₂ to HfO₂, which should shift nothing, yet its vacuum step lies 0.21 ± 0.05 V from that of the stack with no layer, for an unknown cause. So the zero of these shifts is unsure by about that much, and those from the blank were mostly more negative than the measured ones.", "threshold_shift_of_all_cells_V": {"mean": -0.319, "standard_error": 0.07, "cells": 128, "mean_from_the_stack_with_no_layer": -0.106}, "r2SCAN": {"vacuum_step_hafnia_less_silica_eV": -1.63, "slab_gap_eV": 3.993, "highest_filled_state_shares": {"O": 0.95, "Si": 0.0, "Hf": 0.05, "Lu": 0.0, "La": 0.0}, "lowest_empty_state_shares": {"O": 0.25, "Si": 0.0, "Hf": 0.13, "Lu": 0.0, "La": 0.61}, "threshold_shift_V": -0.325, "largest_force_left_eV_per_angstrom": 0.12, "dopants": {"La": {"effective_coordination_number": 4.49, "oxygen_bond_angstrom": 2.388, "share_of_its_oxygens_on_Si": 0.36, "share_of_its_oxygens_on_Hf": 1.0}, "Lu": {"effective_coordination_number": 4.57, "oxygen_bond_angstrom": 2.164, "share_of_its_oxygens_on_Si": 0.67, "share_of_its_oxygens_on_Hf": 0.44}}, "Si_O_Si_bridges": 42, "oxygens_on_one_Si": 12, "O_O_bonds": 0}, "structure_from_the_learned_potentials": {"cell_angstrom": [10.5, 10.5, 28.0], "elements": "O O O O O Si O Si O O O O Si O Si O Si O Si O O O O Si O Si Si Si O Si O O O Si O Si Si O Si Si O O Si O O Si O Si O O O O O O O Si Si O O O O Si O O O O O O Si O O Si O O O O Hf O Hf Hf Hf Hf O O O O O O O Hf O O O O O O Hf O Hf Hf O O O O O O Hf O O O O Hf O Hf O O O Hf O Hf O O O O Hf O O O O O Hf Hf Hf O O Hf Hf O O Hf O Hf Hf Hf Lu Lu La O La O O O O O", "tags": "1110100010101001100111111110100100011111110100100011001110100000010000101121112222212122212111212212111121221121212122222211221222121111121121121111111111", "positions_angstrom": [[4.578, 1.647, 10.433], [2.417, 7.798, 9.966], [5.992, 5.632, 11.499], [7.817, 4.798, 8.033], [5.714, 1.584, 12.853], [1.522, 1.25, 6.283], [5.402, 3.393, 7.776], [4.64, 0.647, 6.414], [5.749, 9.8, 10.132], [2.52, 8.545, 5.463], [4.247, 4.616, 9.806], [1.077, 5.396, 6.763], [4.654, 0.281, 9.518], [9.558, 6.74, 7.995], [8.636, 4.002, 6.877], [9.545, 1.117, 9.576], [2.045, 6.605, 10.933], [3.071, 0.876, 6.169], [10.462, 2.067, 8.636], [0.756, 7.003, 11.888], [0.324, 1.11, 12.058], [4.015, 9.413, 14.548], [1.549, 10.256, 13.943], [7.298, 1.405, 13.149], [0.195, 4.467, 12.11], [10.241, 5.964, 12.623], [2.569, 9.762, 15.127], [1.106, 8.886, 6.18], [8.589, 6.003, 12.548], [4.436, 5.568, 5.781], [0.708, 10.421, 5.72], [0.721, 2.934, 9.817], [4.964, 9.688, 5.78], [10.241, 6.297, 6.575], [1.336, 2.779, 5.677], [4.398, 2.057, 11.98], [4.5, 5.03, 11.326], [7.519, 0.029, 14.007], [1.543, 1.179, 13.145], [9.478, 0.704, 11.179], [1.569, 5.346, 10.046], [7.77, 6.9, 9.798], [2.011, 4.146, 6.309], [9.062, 9.678, 11.232], [1.316, 8.785, 7.807], [4.153, 4.334, 8.261], [9.476, 4.899, 9.961], [5.995, 3.208, 6.252], [0.04, 7.7, 5.797], [4.352, 5.691, 7.402], [6.507, 5.548, 13.981], [3.015, 1.398, 12.481], [7.597, 3.036, 6.146], [9.241, 5.176, 5.908], [3.133, 10.157, 9.422], [0.38, 4.341, 10.464], [6.936, 6.336, 12.622], [9.753, 3.099, 7.618], [8.226, 1.581, 11.846], [5.626, 4.54, 5.387], [3.855, 8.33, 7.702], [4.02, 8.399, 6.072], [4.667, 7.1, 5.336], [5.421, 1.825, 5.648], [1.115, 1.322, 7.828], [3.373, 6.131, 11.745], [2.792, 3.655, 7.663], [5.012, 0.698, 7.998], [2.661, 8.774, 8.724], [3.067, 4.83, 5.267], [4.334, 3.674, 12.2], [8.626, 5.834, 8.963], [2.268, 5.577, 19.103], [5.659, 0.473, 19.078], [2.229, 1.982, 22.731], [1.478, 3.024, 18.051], [3.911, 0.251, 18.014], [5.561, 5.75, 19.12], [7.478, 8.379, 22.304], [2.227, 5.793, 21.209], [0.478, 8.38, 22.307], [0.478, 3.129, 22.306], [7.479, 6.906, 20.916], [9.271, 0.141, 19.046], [0.478, 9.631, 20.722], [9.426, 2.9, 19.044], [0.479, 1.658, 20.916], [5.729, 7.234, 22.73], [0.479, 4.381, 20.724], [7.92, 4.046, 18.545], [9.226, 9.673, 22.678], [3.676, 8.709, 18.025], [3.84, 2.392, 17.716], [4.205, 3.358, 15.413], [9.227, 1.982, 22.73], [9.275, 4.38, 16.972], [3.979, 8.379, 22.307], [7.477, 1.656, 20.916], [5.132, 7.307, 17.884], [5.727, 5.793, 21.208], [0.588, 6.698, 17.344], [2.017, 0.361, 18.963], [5.926, 3.312, 18.582], [6.736, 7.922, 12.707], [2.228, 7.232, 22.733], [7.931, 9.708, 16.494], [5.727, 0.544, 21.206], [9.228, 7.232, 22.732], [6.691, 8.302, 18.42], [1.843, 8.495, 15.892], [3.976, 4.379, 20.725], [0.232, 1.495, 18.483], [7.478, 9.63, 20.72], [1.531, 6.477, 15.48], [3.976, 9.629, 20.723], [3.226, 6.122, 14.571], [2.226, 9.674, 22.681], [2.227, 0.544, 21.207], [0.478, 6.907, 20.917], [9.228, 0.544, 21.205], [5.728, 1.983, 22.731], [5.727, 4.425, 22.683], [7.631, 1.808, 17.169], [5.391, 0.407, 16.494], [7.478, 3.128, 22.307], [3.978, 1.657, 20.917], [9.173, 5.587, 19.134], [3.978, 6.906, 20.92], [7.476, 4.38, 20.723], [2.225, 4.424, 22.683], [5.701, 2.474, 16.732], [9.228, 5.793, 21.208], [7.379, 10.106, 18.454], [4.059, 5.573, 17.138], [2.685, 0.526, 16.233], [2.316, 2.736, 16.019], [4.061, 4.312, 18.697], [9.227, 4.422, 22.68], [5.658, 7.276, 15.957], [8.61, 0.871, 15.743], [5.728, 9.674, 22.68], [0.421, 4.823, 18.241], [4.896, 5.384, 15.277], [3.978, 3.128, 22.308], [7.335, 8.67, 10.755], [6.004, 9.218, 14.98], [1.399, 8.338, 18.633], [1.403, 2.332, 14.292], [8.497, 4.585, 14.951], [1.466, 4.57, 16.179], [10.388, 1.178, 16.553], [10.478, 6.128, 14.225], [6.598, 4.297, 16.305], [7.894, 2.393, 14.352]]}, "structure_after_r2SCAN": {"cell_angstrom": [10.5, 10.5, 28.0], "elements": "O O O O O Si O Si O O O O Si O Si O Si O Si O O O O Si O Si Si Si O Si O O O Si O Si Si O Si Si O O Si O O Si O Si O O O O O O O Si Si O O O O Si O O O O O O Si O O Si O O O O Hf O Hf Hf Hf Hf O O O O O O O Hf O O O O O O Hf O Hf Hf O O O O O O Hf O O O O Hf O Hf O O O Hf O Hf O O O O Hf O O O O O Hf Hf Hf O O Hf Hf O O Hf O Hf Hf Hf Lu Lu La O La O O O O O", "tags": "1110100010101001100111111110100100011111110100100011001110100000010000101121112222212122212111212212111121221121212122222211221222121111121121121111111111", "positions_angstrom": [[4.57, 1.622, 10.433], [2.395, 7.802, 9.98], [5.981, 5.479, 11.471], [7.817, 4.798, 8.033], [5.702, 1.522, 12.837], [1.522, 1.25, 6.283], [5.402, 3.393, 7.776], [4.64, 0.647, 6.414], [5.698, 9.752, 10.153], [2.52, 8.545, 5.463], [4.203, 4.539, 9.815], [1.077, 5.396, 6.763], [4.643, 0.266, 9.511], [9.558, 6.74, 7.995], [8.636, 4.002, 6.877], [9.534, 1.079, 9.524], [2.038, 6.583, 10.927], [3.071, 0.876, 6.169], [10.462, 2.067, 8.636], [0.755, 6.896, 11.933], [0.328, 0.866, 11.934], [3.946, 8.907, 14.428], [1.571, 9.875, 13.732], [7.256, 1.134, 13.077], [0.219, 4.346, 12.066], [10.251, 5.813, 12.623], [2.496, 9.305, 14.961], [1.106, 8.886, 6.18], [8.603, 5.866, 12.524], [4.436, 5.568, 5.781], [0.708, 10.421, 5.72], [0.735, 2.904, 9.806], [4.964, 9.688, 5.78], [10.241, 6.297, 6.575], [1.336, 2.779, 5.677], [4.362, 1.973, 11.986], [4.458, 4.941, 11.331], [7.356, -0.319, 13.817], [1.519, 0.857, 13.047], [9.458, 0.536, 11.074], [1.561, 5.342, 10.011], [7.73, 6.843, 9.815], [2.011, 4.146, 6.309], [9.043, 9.508, 11.09], [1.316, 8.785, 7.807], [4.153, 4.334, 8.261], [9.484, 4.89, 9.948], [5.995, 3.208, 6.252], [0.04, 7.7, 5.797], [4.352, 5.691, 7.402], [6.558, 5.158, 13.908], [3.01, 1.242, 12.485], [7.597, 3.036, 6.146], [9.241, 5.176, 5.908], [3.119, 10.16, 9.413], [0.392, 4.316, 10.426], [6.949, 6.075, 12.627], [9.753, 3.099, 7.618], [8.195, 1.359, 11.787], [5.626, 4.54, 5.387], [3.855, 8.33, 7.702], [4.02, 8.399, 6.072], [4.667, 7.1, 5.336], [5.421, 1.825, 5.648], [1.115, 1.322, 7.828], [3.381, 6.1, 11.712], [2.792, 3.655, 7.663], [5.012, 0.698, 7.998], [2.661, 8.774, 8.724], [3.067, 4.83, 5.267], [4.259, 3.595, 12.23], [8.626, 5.834, 8.963], [2.233, 4.895, 19.01], [5.587, -0.169, 18.972], [2.165, 1.302, 22.641], [1.306, 2.388, 17.855], [3.852, -0.298, 17.871], [5.486, 5.184, 19.032], [7.415, 7.7, 22.214], [2.163, 5.113, 21.119], [0.415, 7.701, 22.217], [0.415, 2.449, 22.216], [7.415, 6.227, 20.826], [9.221, -0.58, 18.93], [0.414, 8.951, 20.632], [9.302, 2.154, 19.032], [0.415, 0.978, 20.826], [5.666, 6.555, 22.64], [0.415, 3.701, 20.634], [7.899, 3.352, 18.463], [9.163, 8.994, 22.587], [3.62, 8.155, 17.892], [3.768, 1.87, 17.625], [4.155, 2.835, 15.306], [9.164, 1.302, 22.64], [9.254, 3.68, 16.887], [3.915, 7.7, 22.217], [7.414, 0.977, 20.826], [5.08, 6.758, 17.774], [5.664, 5.113, 21.118], [0.576, 6.165, 17.286], [1.952, -0.241, 18.86], [5.882, 2.746, 18.446], [6.678, 7.649, 12.819], [2.164, 6.553, 22.642], [7.79, 9.164, 16.293], [5.664, -0.136, 21.116], [9.164, 6.553, 22.642], [6.67, 7.711, 18.28], [1.742, 8.038, 15.7], [3.912, 3.699, 20.635], [0.142, 0.844, 18.382], [7.414, 8.95, 20.63], [1.589, 6.001, 15.419], [3.913, 8.95, 20.633], [3.228, 5.593, 14.452], [2.162, 8.995, 22.59], [2.164, -0.136, 21.117], [0.415, 6.228, 20.827], [9.165, -0.135, 21.115], [5.664, 1.304, 22.641], [5.664, 3.745, 22.592], [7.56, 1.226, 17.07], [5.308, -0.105, 16.384], [7.414, 2.449, 22.217], [3.915, 0.977, 20.827], [9.137, 4.916, 19.029], [3.914, 6.226, 20.83], [7.412, 3.7, 20.633], [2.162, 3.744, 22.593], [5.638, 1.949, 16.599], [9.165, 5.114, 21.117], [7.319, 9.518, 18.298], [4.02, 5.04, 17.014], [2.613, 0.034, 16.101], [2.268, 2.238, 15.938], [4.029, 3.773, 18.598], [9.164, 3.743, 22.59], [5.594, 6.761, 15.852], [8.536, 0.338, 15.611], [5.665, 8.995, 22.59], [0.398, 4.255, 18.101], [4.899, 4.852, 15.162], [3.915, 2.449, 22.218], [7.237, 8.561, 10.828], [5.952, 8.696, 14.809], [1.309, 7.814, 18.569], [1.25, 1.908, 14.263], [8.543, 4.178, 14.888], [1.439, 4.088, 16.116], [10.28, 0.434, 16.478], [10.479, 5.814, 14.231], [6.557, 3.76, 16.152], [7.96, 1.976, 14.322]]}, "run_times": ["melt and quench of 2 cells with the learned potential PET-MAD, 64 runs (154 atoms): 2,233 to 4,545 s each on 4 vCPUs (AMD EPYC, Intel Xeon).", "r²SCAN relaxation, 128 runs (154 atoms): 103 to 852 s each on 16 vCPUs (AMD EPYC, Intel Xeon).", "HSE06 single point, 4 runs (154 atoms): 422 to 694 s each on 16 vCPUs (AMD EPYC)."]}